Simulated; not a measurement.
{"material": "amorphous SiO₂/largely crystalline HfO₂ with an oxide layer of 75% B and 25% Tm", "family": "dipole layers between amorphous silica and largely crystalline hafnia", "design": {"dopant": "Tm", "codopant": "B", "share": 75}, "added_cations_1e14_per_cm2": {"B": 5.44, "Tm": 1.81}, "method": "Learned potentials made this structure. NEP89 quenched the two films, and PET-MAD relaxed them, and then, with every mass set to 25 u, melted the middle of the stack at 5000 K, held it at 3200 K for 4.5 ps, cooled it to 1400 K in 9 ps and then to 100 K, and relaxed it. r²SCAN in our DFT code at 500 eV (PAW, Γ point, dipole correction) then relaxed it for up to 12 steps, towards 0.12 eV/Å. Atoms tagged 0 stayed where the potentials put them, and those tagged 2 moved as one body. The undoped stacks' and crystalline oxides' values were calculated beforehand in our DFT code, with the same PAW files. A threshold shift is the vacuum step of a blank, which is the same stack with a layer of HfO₂, less this stack's. The learned potential is poor for open 4f shells, so it melted Lu in place of Tm, and only the DFT relaxation tells the two apart. There Tm is trivalent, with its 4f electrons held in the core, so their levels are left out of the gap.", "check_against_measurements": "This method missed its check: for six elements, differences between mean shifts were 0.32 V off, where 0.25 was allowed and predicting no change gives 0.44. That supports a large change's direction, and not its size. The other quantities are unchecked. No measured shift was compared for B. No measured shift was compared for Tm.", "limits": "There is no silicon channel, gate metal or fixed charge, and the layer was put at the interface by hand. The potentials have no explicit long-range electrostatics. PET-MAD's energies favour large dipoles more than r²SCAN's do, so it probably exaggerates differences between layers. The slab's free faces can set its gap. The melt's height is fixed by an assumed volume for each oxide, which the added thickness mostly repeats.", "note": "This is one small glass. Its step scatters from glass to glass by 0.6 to 1.2 V, depending on the layer, so only the mean of many is a prediction. A state's shares are as our DFT code divides it among the atoms, and another division would give other shares.", "caution": "Some of these results are doubtful; see the notes after them.", "zero_of_the_shifts": "The blank only adds HfO₂ to HfO₂, which should shift nothing, yet its vacuum step lies 0.26 ± 0.05 V from that of the stack with no layer, for an unknown cause. So the zero of these shifts is unsure by about that much, and those from the blank were mostly more negative than the measured ones. This layer's mean shift is negative from the blank and positive from the stack with no layer, so the calculation doesn't show which way it moves a threshold.", "threshold_shift_of_all_cells_V": {"mean": -0.228, "standard_error": 0.086, "cells": 127, "mean_from_the_stack_with_no_layer": 0.036}, "r2SCAN": {"vacuum_step_hafnia_less_silica_eV": -1.448, "slab_gap_eV": 4.297, "highest_filled_state_shares": {"O": 0.95, "Si": 0.0, "Hf": 0.05, "B": 0.0, "Tm": 0.0}, "lowest_empty_state_shares": {"O": 0.47, "Si": 0.0, "Hf": 0.53, "B": 0.0, "Tm": 0.0}, "threshold_shift_V": 0.358, "largest_force_left_eV_per_angstrom": 0.114, "dopants": {"B": {"effective_coordination_number": 3.04, "oxygen_bond_angstrom": 1.387, "share_of_its_oxygens_on_Si": 0.24, "share_of_its_oxygens_on_Hf": 0.59}, "Tm": {"effective_coordination_number": 5.61, "oxygen_bond_angstrom": 2.215, "share_of_its_oxygens_on_Si": 0.4, "share_of_its_oxygens_on_Hf": 0.3}}, "Si_O_Si_bridges": 44, "oxygens_on_one_Si": 8, "O_O_bonds": 0}, "structure_from_the_learned_potentials": {"cell_angstrom": [10.5, 10.5, 29.0], "elements": "O O O Si O O Si Si O O O O O O Si O O Si Si O O O Si O O Si Si Si Si O O O Si Si O O O O O O O O O Si O Si O O O O O O Si Si Si O Si O Si O Si O O Si O Si Si O O O O O O O Hf Hf O O O Hf O O O Hf O Hf Hf O O O O Hf O Hf O O Hf O Hf O Hf O O Hf O Hf O O O O O O Hf O O O O Hf Hf Hf O O O O O Hf O Hf O O O Hf Hf Hf O O Hf O Hf O O O O O O O B B O B O Tm B O O B O O O B O O O Tm", "tags": "01010100010011000111100111110000001010000111001100110011100000001111001121211112211112222111111121111222212212222111221122211112121121122122112111111111111111111111", "positions_angstrom": [[1.491, 1.993, 9.006], [2.352, 4.096, 10.528], [9.067, 2.102, 5.501], [5.512, 8.7, 11.915], [9.126, 8.83, 7.658], [6.168, 4.873, 14.497], [10.117, 4.784, 8.382], [3.852, 3.66, 6.67], [1.049, 8.034, 7.725], [5.068, 8.691, 10.344], [8.272, 7.332, 5.658], [5.706, 0.946, 8.228], [6.66, 1.969, 10.183], [0.277, 10.258, 8.632], [5.2, 6.271, 7.284], [8.322, 10.027, 5.463], [3.523, 3.583, 8.23], [0.841, 0.685, 9.79], [2.124, 4.61, 12.038], [2.41, 3.409, 13.074], [8.774, 7.226, 13.732], [2.605, 4.09, 5.757], [10.39, 8.672, 8.661], [1.822, 10.16, 10.675], [8.916, 6.526, 11.275], [8.799, 0.188, 11.389], [8.404, 7.717, 12.248], [9.78, 5.196, 11.442], [1.323, 4.971, 6.132], [8.034, 4.657, 5.854], [4.728, 7.453, 6.278], [4.507, 6.543, 8.732], [7.152, 0.854, 8.979], [3.943, 8.838, 6.574], [2.703, 7.617, 10.258], [4.949, 4.838, 6.58], [9.97, 4.587, 9.963], [9.481, 3.463, 7.678], [6.614, 1.457, 5.782], [8.233, 0.871, 7.76], [0.058, 4.29, 5.392], [7.854, 10.339, 10.07], [5.141, 1.852, 12.693], [4.011, 7.938, 9.376], [1.112, 4.947, 7.76], [1.286, 8.006, 6.112], [10.116, 0.994, 10.816], [3.938, 1.985, 10.279], [4.82, 10.1, 6.147], [6.773, 6.34, 7.545], [8.365, 1.075, 12.66], [0.155, 8.124, 10.149], [9.26, 3.594, 6.061], [5.319, 1.043, 6.637], [2.832, 2.9, 9.513], [4.128, 0.164, 14.301], [5.34, 2.406, 11.07], [9.29, 6.03, 7.743], [9.034, 8.709, 6.034], [0.013, 8.662, 5.384], [8.076, 6.075, 6.661], [2.578, 8.879, 5.724], [1.52, 6.485, 5.635], [8.101, 0.973, 6.137], [6.822, 7.783, 12.021], [1.56, 8.565, 10.887], [2.938, 7.364, 13.112], [1.636, 8.11, 12.448], [3.565, 8.89, 8.153], [4.25, 2.17, 6.241], [5.788, 10.12, 12.552], [9.259, 3.308, 18.72], [6.912, 5.388, 22.909], [3.894, 3.104, 17.882], [4.2, 5.626, 23.009], [8.772, 8.756, 19.123], [8.536, 1.815, 16.667], [6.944, 7.723, 16.073], [7.621, 4.882, 16.403], [4.316, 1.723, 23.049], [8.224, 0.274, 23.051], [10.384, 3.967, 14.665], [3.787, 3.502, 15.499], [8.823, 7.947, 15.555], [9.885, 10.45, 18.87], [6.981, 7.316, 22.223], [1.418, 3.582, 21.44], [5.278, 7.338, 23.442], [10.498, 3.506, 23.028], [0.169, 1.132, 14.606], [2.636, 7.707, 14.716], [6.294, 6.451, 17.381], [7.68, 6.901, 18.684], [2.188, 2.106, 18.286], [8.199, 1.502, 20.746], [4.453, 9.793, 17.487], [9.574, 9.096, 22.844], [2.208, 5.666, 17.453], [3.449, 5.356, 18.834], [10.265, 7.298, 19.613], [9.535, 3.683, 16.747], [8.04, 8.074, 23.616], [8.327, 6.199, 21.078], [9.19, 5.125, 22.603], [5.707, 1.972, 21.616], [3.302, 9.948, 15.924], [2.73, 2.132, 21.967], [4.91, 5.413, 21.194], [2.235, 3.805, 19.613], [2.346, 5.038, 22.446], [2.995, 0.015, 23.208], [8.499, 9.029, 21.134], [6.402, 3.894, 21.461], [7.266, 10.244, 19.11], [3.316, 9.346, 20.892], [4.719, 7.128, 18.534], [10.273, 6.785, 23.089], [4.189, 8.952, 22.678], [8.917, 5.301, 19.393], [8.187, 1.233, 14.62], [4.647, 3.673, 23.523], [5.508, 0.033, 23.169], [8.035, 3.313, 22.507], [1.163, 9.476, 15.005], [2.368, 6.873, 19.786], [3.547, 8.788, 18.931], [2.272, 0.531, 19.43], [9.401, 1.818, 22.386], [7.111, 4.299, 19.708], [0.222, 0.368, 22.996], [9.916, 5.522, 17.581], [8.547, 1.29, 18.759], [6.844, 0.133, 21.543], [0.808, 7.069, 17.876], [0.38, 1.852, 20.916], [2.893, 7.366, 22.904], [1.703, 0.236, 21.475], [2.148, 8.606, 17.5], [1.31, 6.843, 21.697], [5.814, 8.787, 21.275], [9.238, 9.862, 14.977], [10.474, 5.028, 20.927], [0.852, 8.812, 21.812], [9.631, 8.31, 17.334], [0.409, 7.219, 15.524], [6.355, 0.869, 14.548], [4.219, 3.809, 16.737], [5.311, 0.574, 13.527], [9.105, 4.184, 12.54], [9.312, 3.936, 13.844], [0.745, 5.433, 12.07], [4.655, 3.907, 13.427], [1.324, 8.056, 15.072], [9.086, 9.181, 11.987], [0.877, 2.987, 16.986], [7.2, 4.467, 15.165], [3.129, 5.768, 12.743], [4.874, 4.976, 17.133], [2.459, 1.1, 16.478], [0.063, 10.337, 14.869], [5.28, 3.962, 11.439], [4.347, 7.996, 12.79], [8.136, 3.452, 14.579], [1.744, 2.636, 14.992]]}, "structure_after_r2SCAN": {"cell_angstrom": [10.5, 10.5, 29.0], "elements": "O O O Si O O Si Si O O O O O O Si O O Si Si O O O Si O O Si Si Si Si O O O Si Si O O O O O O O O O Si O Si O O O O O O Si Si Si O Si O Si O Si O O Si O Si Si O O O O O O O Hf Hf O O O Hf O O O Hf O Hf Hf O O O O Hf O Hf O O Hf O Hf O Hf O O Hf O Hf O O O O O O Hf O O O O Hf Hf Hf O O O O O Hf O Hf O O O Hf Hf Hf O O Hf O Hf O O O O O O O B B O B O Tm B O O B O O O B O O O Tm", "tags": "01010100010011000111100111110000001010000111001100110011100000001111001121211112211112222111111121111222212212222111221122211112121121122122112111111111111111111111", "positions_angstrom": [[1.491, 1.993, 9.006], [2.308, 4.159, 10.456], [9.067, 2.102, 5.501], [5.5, 8.732, 11.883], [9.126, 8.83, 7.658], [6.108, 5.022, 14.348], [10.117, 4.784, 8.382], [3.852, 3.66, 6.67], [1.049, 8.034, 7.725], [5.094, 8.675, 10.309], [8.272, 7.332, 5.658], [5.706, 0.946, 8.228], [6.666, 1.984, 10.155], [0.277, 10.259, 8.629], [5.2, 6.271, 7.284], [8.322, 10.027, 5.463], [3.523, 3.583, 8.23], [0.843, 0.692, 9.779], [2.04, 4.68, 11.957], [2.343, 3.463, 12.957], [8.864, 7.171, 13.6], [2.605, 4.09, 5.757], [10.39, 8.672, 8.661], [1.832, 10.18, 10.658], [8.851, 6.59, 11.118], [8.795, 0.21, 11.348], [8.417, 7.748, 12.171], [9.703, 5.262, 11.369], [1.323, 4.971, 6.132], [8.034, 4.657, 5.854], [4.728, 7.453, 6.278], [4.507, 6.543, 8.732], [7.152, 0.854, 8.979], [3.943, 8.838, 6.574], [2.713, 7.629, 10.262], [4.949, 4.838, 6.58], [9.952, 4.574, 9.945], [9.481, 3.463, 7.678], [6.614, 1.457, 5.782], [8.233, 0.871, 7.76], [0.058, 4.29, 5.392], [7.846, 10.326, 10.046], [5.108, 1.937, 12.635], [4.014, 7.937, 9.369], [1.112, 4.947, 7.76], [1.286, 8.006, 6.112], [10.117, 1.013, 10.797], [3.915, 2.002, 10.259], [4.82, 10.1, 6.147], [6.773, 6.34, 7.545], [8.304, 1.116, 12.572], [0.17, 8.13, 10.144], [9.26, 3.594, 6.061], [5.319, 1.043, 6.637], [2.81, 2.919, 9.504], [4.018, 0.218, 14.146], [5.332, 2.44, 11.011], [9.29, 6.03, 7.743], [9.034, 8.709, 6.034], [0.013, 8.662, 5.384], [8.076, 6.075, 6.661], [2.578, 8.879, 5.724], [1.52, 6.485, 5.635], [8.101, 0.973, 6.137], [6.83, 7.86, 12.057], [1.569, 8.59, 10.868], [2.934, 7.415, 13.08], [1.636, 8.159, 12.429], [3.565, 8.89, 8.153], [4.25, 2.17, 6.241], [5.692, 10.201, 12.421], [9.075, 3.365, 18.514], [6.659, 5.445, 22.656], [3.844, 3.194, 17.749], [3.947, 5.682, 22.756], [8.673, 8.796, 18.898], [8.476, 1.852, 16.491], [6.865, 7.806, 15.798], [7.618, 5.016, 16.188], [4.063, 1.78, 22.796], [7.971, 0.331, 22.798], [10.269, 3.909, 14.473], [3.746, 3.481, 15.336], [8.794, 7.906, 15.424], [9.785, 10.485, 18.738], [6.728, 7.373, 21.97], [1.165, 3.638, 21.187], [5.025, 7.395, 23.189], [10.244, 3.562, 22.775], [0.079, 1.114, 14.478], [2.641, 7.778, 14.679], [6.177, 6.544, 17.095], [7.586, 6.951, 18.375], [2.108, 2.2, 18.087], [7.922, 1.541, 20.493], [4.38, 9.816, 17.332], [9.321, 9.153, 22.591], [2.179, 5.695, 17.23], [3.393, 5.36, 18.631], [10.151, 7.335, 19.473], [9.462, 3.736, 16.58], [7.787, 8.131, 23.363], [8.074, 6.255, 20.825], [8.937, 5.182, 22.35], [5.454, 2.029, 21.363], [3.222, 9.978, 15.78], [2.477, 2.189, 21.714], [4.657, 5.469, 20.941], [2.081, 3.879, 19.404], [2.093, 5.095, 22.193], [2.742, 0.071, 22.955], [8.246, 9.086, 20.881], [6.149, 3.951, 21.208], [7.178, 10.239, 18.727], [3.06, 9.389, 20.648], [4.634, 7.143, 18.321], [10.02, 6.842, 22.836], [3.936, 9.009, 22.425], [8.72, 5.347, 19.165], [8.091, 1.223, 14.529], [4.394, 3.73, 23.27], [5.255, 0.09, 22.916], [7.782, 3.369, 22.254], [1.083, 9.488, 14.893], [2.228, 6.895, 19.535], [3.474, 8.77, 18.75], [2.096, 0.678, 19.253], [9.148, 1.874, 22.133], [6.882, 4.368, 19.467], [-0.031, 0.425, 22.743], [9.872, 5.548, 17.427], [8.427, 1.307, 18.543], [6.591, 0.189, 21.29], [0.77, 7.067, 17.758], [0.104, 1.923, 20.669], [2.64, 7.423, 22.651], [1.45, 0.293, 21.222], [2.074, 8.638, 17.331], [1.056, 6.9, 21.444], [5.561, 8.844, 21.022], [9.146, 9.836, 14.85], [10.224, 5.068, 20.684], [0.598, 8.869, 21.559], [9.625, 8.336, 17.162], [0.404, 7.198, 15.384], [6.265, 0.863, 14.465], [4.174, 3.839, 16.562], [5.225, 0.633, 13.427], [8.964, 4.251, 12.404], [9.178, 3.932, 13.688], [0.662, 5.502, 12.014], [4.596, 4.011, 13.297], [1.292, 8.084, 14.992], [9.109, 9.212, 11.95], [0.799, 3.051, 16.788], [7.148, 4.568, 14.979], [3.064, 5.821, 12.672], [4.841, 5.007, 16.902], [2.404, 1.147, 16.324], [-0.033, 10.318, 14.74], [5.271, 4.008, 11.315], [4.365, 7.998, 12.774], [7.993, 3.491, 14.413], [1.664, 2.611, 14.822]]}, "notes_on_the_results": {"known_limit": "Where our DFT code holds a lanthanide's 4f shell in the core, it uses pslibrary's PAW files with an added f projector. That projector was set by agreement with VASP, so a repeat in VASP isn't wholly independent. "}, "run_times": ["melt and quench of 2 cells with the learned potential PET-MAD, 64 runs (164 atoms): 2,099 to 4,952 s each on 4 vCPUs (AMD EPYC, Intel Xeon).", "r²SCAN relaxation in our DFT code, 128 runs (164 atoms): 104 to 811 s each on 16 vCPUs (AMD EPYC, Intel Xeon).", "HSE06 single point in our DFT code, 4 runs (164 atoms): 453 to 1,046 s each on 16 vCPUs (AMD EPYC, Intel Xeon)."]}